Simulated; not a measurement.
{"formula": "LiTaO3", "space_group": "Cmcm", "property": "Seebeck coefficient against doping and temperature", "of": {"carriers": "holes"}, "method": {"name": "Boltzmann equation at a constant relaxation time, on r²SCAN's bands with spin–orbit coupling", "program": "The DFT code and BoltzTraP2 26.3.1", "known_error": "In our only tests with gaps over 1 eV in r²SCAN, on three oxides and TiCoSb, whose gaps reach 2.2 eV, it fell short of all 14 measured coefficients, typically by a third."}, "notes": ["BoltzTraP2 interpolated the bands from 235 k-points that symmetry leaves distinct, and misses further points near the edges by about 1 meV.", "Each mass is that of one parabolic band with as many holes and the same conductivity or Seebeck coefficient.", "The values without an axis are for grains of all orientations side by side.", "While one sign of carrier conducts, the coefficient depends on how the relaxation time changes with energy, and not on its length. The second set of values has scattering in proportion to the density of states, which in doped crystals missed measurements by more, nearly always falling short, and sometimes had the wrong sign.", "Doping only moves the Fermi level in the static crystal's bands, which is crude at 10²¹ per cm³. Phonon drag and polarons are left out, and whether the crystal can be so doped or so heated isn't calculated.", "The remaining notes are on the crystal's structure and ground state.", "In a wide-gap oxide of Ti, V, Nb, Ta, Mo or W, the gap in r²SCAN is typically 0 to 15% below the measured edge of absorption, by our tests."], "caution": "Some of these results are doubtful; see the notes after them.", "values": {"net_doping_per_cm3": [1e+18, 1e+19, 1e+20, 1e+21], "seebeck_coefficient_microvolt_per_K": {"300 K": [671, 473, 277, 109], "600 K": [773, 575, 378, 196], "900 K": [836, 638, 440, 250]}, "seebeck_coefficient_with_scattering_by_density_of_states_microvolt_per_K": {"300 K": [634, 436, 242, 62], "600 K": [706, 508, 310, 119], "900 K": [758, 560, 362, 169]}, "seebeck_coefficient_by_axis_microvolt_per_K": {"a": {"300 K": [658, 460, 267, 147], "600 K": [848, 651, 456, 283], "900 K": [912, 713, 516, 320]}, "b": {"300 K": [672, 474, 278, 111], "600 K": [769, 571, 374, 189], "900 K": [825, 627, 429, 237]}, "c": {"300 K": [673, 475, 278, 97], "600 K": [747, 549, 351, 161], "900 K": [800, 601, 403, 211]}}, "conductivity_over_relaxation_time_1e18_per_ohm_m_s": {"300 K": [0.012, 0.12, 1.2, 11], "600 K": [0.011, 0.11, 1.1, 10], "900 K": [0.0091, 0.09, 0.9, 8.6]}, "conductivity_over_relaxation_time_by_axis_1e18_per_ohm_m_s": {"a": {"300 K": [0.0045, 0.044, 0.43, 3.7], "600 K": [0.0051, 0.051, 0.51, 5.6], "900 K": [0.0062, 0.062, 0.62, 6.5]}, "b": {"300 K": [0.016, 0.16, 1.6, 15], "600 K": [0.014, 0.14, 1.4, 13], "900 K": [0.012, 0.12, 1.1, 11]}, "c": {"300 K": [0.016, 0.16, 1.6, 15], "600 K": [0.013, 0.13, 1.3, 12], "900 K": [0.0095, 0.094, 0.93, 8.4]}}, "fermi_level_below_the_valence_band_top_eV": {"300 K": [-0.14, -0.08, -0.02, 0.08], "600 K": [-0.34, -0.22, -0.1, 0.04], "900 K": [-0.57, -0.39, -0.21, -0.02]}, "conductivity_mass_in_electron_masses": {"300 K": [2.3, 2.3, 2.3, 2.5], "600 K": [2.6, 2.6, 2.6, 2.8], "900 K": [3.1, 3.1, 3.1, 3.3]}, "seebeck_mass_in_electron_masses": {"300 K": [3.9, 3.9, 3.9, 4.0], "600 K": [4.3, 4.4, 4.4, 4.6], "900 K": [4.7, 4.7, 4.7, 4.9]}, "highest_power_factor_over_relaxation_time_1e10_W_per_m_K2_s": {"300 K": 13, "600 K": 39, "900 K": 53}, "doping_at_that_power_factor_per_cm3": {"300 K": 1e+21, "600 K": 1e+21, "900 K": 1e+21}, "seebeck_coefficient_at_that_power_factor_microvolt_per_K": {"300 K": 109, "600 K": 196, "900 K": 250}, "gap_of_these_bands_eV": 3.13}, "structure": {"cell": {"a": 7.47, "b": 7.589, "c": 7.639}, "sites": [["Li", "4c", 0, 0.0142, 0.25], ["Li", "4c", 0, 0.4582, 0.25], ["Ta", "8d", 0.25, 0.25, 0], ["O", "8e", 0.3195, 0, 0], ["O", "8f", 0, 0.1841, 0.5613], ["O", "8g", 0.1832, 0.2344, 0.25]], "relaxed_in": "r²SCAN", "starting_structure": "a guess, made by putting other elements into another crystal's structure, and relaxing or resizing it with learned potentials"}, "ground_state": {"method": "r²SCAN", "program": "dft", "energy_above_hull_meV_per_atom": 51, "magnetic_order": "none"}, "notes_on_the_results": {"notes": ["The bands have a gap of 3.13 eV, against a gap of 3.18 eV without spin–orbit coupling.", "Within 0.3 eV of their top, the valence bands have maxima at a point near k = (0.28, 0, 0) (2 valleys), at Γ (one valley, 0.11 eV lower), at a point near k = (0.39, 0.17, 0.21) (4 valleys, 0.18 eV lower), at Γ (one valley, 0.18 eV lower) and further off at other points. Here k is in the reciprocal axes of the conventional cell. Valleys with a barrier of under 15 meV between them count as one.", "The highest power factor is sought among the dopings of 10¹⁷ to 10²¹ per cm³ that give the coefficient the carriers' own sign, and leave the Fermi level within 0.5 eV of the gap. At 300, 600 and 900 K it is still rising at one of those limits.", "The remaining notes are on the crystal's structure and ground state.", "The crystal lies 51 meV per atom above another structure of this formula, a measured one (COD 2101846) in space group R3c."]}, "run_times": {"this_property": ["r²SCAN+SOC single point with band energies, 3 runs (20 atoms, 36 k-points): from 20 s (bands at 92 k-points) to 57 s (bands at 129 k-points) on 16 vCPUs, summing to 1.7 min.", "BoltzTraP2, band interpolation and Boltzmann transport (20 atoms, 16 bands, 235 irreducible k-points): 4 s on 4 vCPUs (AMD EPYC).", "BoltzTraP2, band interpolation and search for valleys (20 atoms, 16 bands, 235 irreducible k-points): 2 s on 4 vCPUs (AMD EPYC).", "Together these used 27 vCPU-minutes."]}}